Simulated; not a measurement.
{"material": "amorphous Zr₅₃Cu₃₅Ti₁₂", "family": "amorphous metals", "design": {"base": "Zr", "second": "Ti", "second_percent": 12, "third": "Cu", "third_percent": 35, "fourth": null, "fourth_percent": 0}, "nominal_atomic_percent": {"Cu": 35.0, "Ti": 12.0, "Zr": 53.0}, "method": "The learned potential PET-MAD-S 1.6 cooled 6 melts of about 100 atoms (starting temperature 1700 to 2000 K) at 13 to 15 K/ps, with its pressure corrected to DFT's, to 45% of their starting temperature, and then to 300 K in a few ps. r²SCAN then relaxed each glass's atoms and volume at 0 K. So fast a quench leaves more disorder than a real glass has, and the composition may really crystallise or unmix. VASP then calculated the cells in r²SCAN at one k-point, without spin. A cell counts as relaxed if no force is over 0.15 eV/Å. A learned potential proposes how the ions follow a strain, and directions in which it slides are pinned. That can leave one cell's modulus a fifth too high. The moduli are Voigt's averages, an upper bound. Neighbours are counted within the mean of their solid-angle shells, and their means are over the atoms. The mean bond length averages each kind of bond's median. In the list of neighbours alone, the pairs of Zr with any metal are instead counted up to the first minimum in each pair's radial distribution function, pooled over our metallic glasses: 3.82 Å for Cu–Zr, 4.06 Å for Ti–Zr and 4.18 Å for Zr–Zr. Those minima are broad, and cutoffs that were 0.1 Å shorter would lower the count around Zr by 2%. The longest of those pairs needn't touch. The solid-angle shells leave out a large atom's furthest neighbours, so the mean coordination number is under this list's average of 13.2, and the mean bond length is shorter than it would be over this list's pairs. Counts up to those minima weren't in the check against measurements. The formation energy is from the elements' crystals and molecules, whose runs had their own cutoff and k-meshes, with no correction.", "check_against_measurements": {"summary": "Against measurements on amorphous metals, this method's mean error, and its root-mean-square error in a change, were: density 3% high and 9% (31 cases); Young's modulus 9% low and 17% (58 cases, and 2 with no value). Over amorphous materials of all sorts, they were 1% high and 2% for 50 bond lengths, and 1% high and 13% for 53 coordination numbers. No formation energy or thermal conductivity was compared. Magnetisations were compared almost only for alloys rich in Fe, Co and Ni. The spins start parallel, so a dilute alloy can keep a moment here and really be no ferromagnet, as Co₄₅Y₅₅ did, with 0.12 T.", "properties": {"density": {"bar": "missed, with an error in a change of 9%, against a bar of 5.5% and 80% for predicting no change", "least_change_taken_as_resolved": "10%"}, "Young's modulus": {"bar": "missed, with an error in a change of 17% (20% among films), against a bar of 11% and 81% for predicting no change", "least_change_taken_as_resolved": "22%"}}}, "density_g_per_cm3": {"mean": 6.865, "standard_error": 0.006, "cells": 6}, "youngs_modulus_gpa": null, "mean_coordination": {"mean": 12.16, "standard_error": 0.032, "cells": 6}, "mean_bond_length_angstrom": {"mean": 2.961, "standard_error": 0.002, "cells": 6}, "formation_energy_ev_per_atom": {"mean": 0.004, "standard_error": 0.002, "cells": 6}, "reuss_lower_bound_on_youngs_modulus_gpa": null, "neighbours": {"Cu": {"Cu": {"number": 2.848, "median_distance_angstrom": 2.584}, "Ti": {"number": 1.114, "median_distance_angstrom": 2.711}, "Zr": {"number": 6.976, "median_distance_angstrom": 2.844}}, "Ti": {"Cu": {"number": 3.25, "median_distance_angstrom": 2.711}, "Ti": {"number": 1.75, "median_distance_angstrom": 2.88}, "Zr": {"number": 7.819, "median_distance_angstrom": 3.087}}, "Zr": {"Cu": {"number": 4.607, "median_distance_angstrom": 2.844}, "Ti": {"number": 1.77, "median_distance_angstrom": 3.087}, "Zr": {"number": 8.384, "median_distance_angstrom": 3.265}}}, "notes_on_the_results": {"why_null": "Values of youngs_modulus_gpa and reuss_lower_bound_on_youngs_modulus_gpa that aren't known to be sound are left out."}, "run_times": ["melt and quench on the learned potential PET-MAD-S 1.6 (with VASP's single points, to correct its pressure), 6 runs (98 to 102 atoms): 5,930 to 8,801 s each on 4 vCPUs (AMD EPYC).", "r²SCAN relaxation in VASP, 6 runs (98 to 102 atoms): 2,122 to 5,635 s each on 16 vCPUs (AMD EPYC).", "r²SCAN elastic constants in VASP, 6 runs (98 to 102 atoms): 2,673 to 6,564 s each on 16 vCPUs (AMD EPYC, Intel Xeon)."]}